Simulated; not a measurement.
{"formula": "Ga3AlN4", "space_group": "Cm", "property": "phonon-limited carrier mobility", "of": {"carriers": "electrons"}, "method": {"name": "Iterated Boltzmann equation with all phonons and electron–phonon matrix elements in PBEsol at the structure given, dipoles and quadrupoles included, on bands that our own script fitted to HSE06's, without spin–orbit coupling", "program": "ABINIT 10.8.3, and our DFT code for HSE06's bands", "known_error": "It leaves out defects, dopants and two-phonon scattering, and in our tests on ten mobilities it gave 0.7 to 3.2 times the measured value, and typically 1.7 times."}, "notes": ["The mobility is the ordered model's. Order can split the bands' edges, and scattering by disorder is left out, so the disordered alloy's may be several times lower.", "The conductivity mass is the harmonic mean over three axes.", "The permittivities are PBEsol's, with its gap widened by 1.31 eV, as much as HSE06 widens it between PBEsol's edges. 1/ε∞ − 1/ε₀, together with the polar phonons' energy, sets how strongly those of long wavelength scatter. The polar phonons that scatter most may lie below the highest. At shorter wavelengths the scattering keeps more of PBEsol's own screening.", "Values without an axis are means over directions.", "The acoustic phonons' share is that of the resistivity's mean over directions, on the coarser mesh of wavevectors.", "The remaining notes are on the crystal's structure and ground state.", "The gap in r²SCAN is typically 20 to 30% too narrow, by our tests."], "structure": {"cell": {"a": 11.647, "b": 3.164, "c": 5.477, "beta": 118.05}, "sites": [["Ga", "2a", 0, 0, 0], ["Ga", "2a", 0.2487, 0, 0.5817], ["Ga", "2a", 0.498, 0, 0.4964], ["Al", "2a", 0.7482, 0, 0.0808], ["N", "2a", 0.1908, 0, 0.1837], ["N", "2a", 0.4379, 0, 0.7712], ["N", "2a", 0.6879, 0, 0.6937], ["N", "2a", 0.9332, 0, 0.2651]], "relaxed_in": "r²SCAN", "starting_structure": "an ordered model of a disordered alloy, made by putting other elements into a structure from the Materials Project or the Crystallography Open Database and relaxing it with the learned potential PET-OMat"}, "values": {"drift_mobility_300K_cm2_per_V_s": 1400, "principal_drift_mobility_300K_cm2_per_V_s": [1300, 1400, 1500], "weighted_mobility_300K_cm2_per_V_s": 160, "diffusion_coefficient_300K_cm2_per_s": 36, "momentum_relaxation_time_300K_fs": 190, "acoustic_branches_share_of_resistance_to_nearest_5_percent": 15, "conductivity_mass_300K_in_electron_masses": 0.24, "principal_conductivity_mass_300K_in_electron_masses": [0.23, 0.24, 0.25], "density_of_states_mass_of_all_valleys_300K_in_electron_masses": 0.23, "effective_density_of_states_300K_1e19_per_cm3": 0.28, "modelled_seebeck_coefficient_at_1e18_per_cm3_300K_microvolt_per_K": -270, "modelled_highest_power_factor_300K_microwatt_per_cm_K2": 20, "electronic_permittivity": 4.8, "static_permittivity": 9.3, "highest_phonon_energy_meV": 99}, "ground_state": {"method": "r²SCAN", "program": "our DFT code", "energy_above_hull_meV_per_atom": 4, "magnetic_order": "none"}, "notes_on_the_results": {"notes": ["The electrons lie in one valley at Γ.", "The Seebeck coefficient and the power factor are from a model with these carriers alone, in which the conductivity is a power of the energy, fitted to the Boltzmann equation's solution. The power factor is the highest within the doping that the model covers, at about 4 × 10¹⁸ per cm³. The model leaves out scattering by dopants, screening by their carriers, and phonon drag. In our tests on 19 samples of seven crystals, within the doping that it covers, the model gave 0.3 to 1.4 times the measured Seebeck coefficients, and typically 0.8 times. It gave 1.2 to 6 times four measured power factors. Whether a crystal with so wide a gap can be doped that far isn't calculated. With a third as many wavevectors the power factor is 17% higher.", "With PBEsol's own bands (conductivity mass 0.22 mₑ) and electronic permittivity (5.5), the mobility would be about 1.2 times as high. With a third as many wavevectors for the carriers, the mobility is 12% higher, so a finer mesh would probably lower it further. That is for the mean. The coarser mesh gives principal values of 1,500, 1,600 and 1,700."]}, "run_times": {"this_property": ["ABINIT, PBEsol search for band valleys with its ground state (8 atoms): 11 min on 32 vCPUs (AMD EPYC).", "ABINIT, PBEsol DFPT electron–phonon coupling with its ground state and iterative Boltzmann mobilities (8 atoms, 75-point q-mesh, k-meshes up to 72×72×46 near the band edge): 11 h on 60 vCPUs (Intel Xeon)."]}}